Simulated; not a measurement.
{"material": "bilayer LiSbO₂", "family": "bilayers of layered halides, oxides and other crystals", "design": {"layer": "LiSbO2"}, "joint": "bilayer LiSbO₂", "method": "Two layers in vacuum, at 0 K, with their atoms and lattice relaxed in r²SCAN+rVV10 (PAW, 500 eV, and 700 eV for the lattice). They are also pressed up to 1.2 Å closer and relaxed again, and the lower minimum is kept. Stiffnesses are those between the layers' centres of mass, with each plane of atoms free to move as a whole, and that for shear is the mean of two directions. The parted layers keep the joint's lattice. Where a crystal has two unlike gaps that alternate, only one is calculated. Band gaps are found on a k-mesh, where any spin–orbit shift is r²SCAN's, and any shift to HSE06 is interpolated from a mesh that may be coarser. Energies and forces have no spin–orbit coupling or dipole correction. No other stacking, magnetic order or charge-density wave is sought.", "check_against_measurements": {"summary": "The gap was compared with those of 43 bulk crystals (Crystallography Open Database), 36 of them with halogens outermost. On the 40 that gave a value it was 0.02 Å too wide on average, and 0.11 Å off in a change between two of them, against 1.0 Å for predicting none. Only three had gaps under 2 Å, which came out about 0.16 Å too narrow, and without them the error is 0.09 Å against 0.46. All but one had at most 8 atoms in a layer's cell, as only half of the list does. The comparison leaves out hydroxides, which are unchecked, and five layers with pnictogens outermost that had been compared earlier, one of which was 1.1 Å wider than its bulk crystal. The stiffnesses were compared with 13 crystals' each, nearly all from a bulk crystal's elastic constants or vibrations, which needn't be a bilayer's. A change in the shear stiffness was off by a factor of 2.3, against 2.7 for predicting none, and one in the normal stiffness by a factor of 2.6, which is no better than predicting none. Without that same pnictogen the factors are 1.5 and 1.9. The work of separation is unchecked.", "properties": {"gap between the layers": {"bar": "met", "least_change_taken_as_resolved": "0.35 Å"}}, "failed": {"normal stiffness": "an error in a change of 0.96 in the logarithm, against a bar of 0.25 and 0.88 for predicting no change"}}, "start": "The layers began as they lie in a library's structure of the crystal, in space group 14, which a learned potential had relaxed. Their gap began at 3.66 Å. Once relaxed, they were pressed 1.2 Å closer and relaxed again, which led to the same energy, within 0.002 J/m².", "spins": "The calculation has no spin polarisation.", "k_mesh": [11, 10], "values": {"normal_stiffness_GPa_per_nm": 48.0, "breathing_mode_per_cm": 26.1, "breathing_mode_share_of_rigid_motion": 0.98, "shear_stiffness_GPa_per_nm": 7.2, "shear_modes_per_cm": [4.2, 13.3], "gap_between_outermost_nuclei_angstrom": 3.473, "nearest_atoms": "Sb–O", "nearest_distance_angstrom": 3.91, "work_of_separation_J_per_m2": 0.274, "rigid_pull_angstrom_and_J_per_m2": [[-0.36, 0.048], [-0.18, 0.01], [0.0, 0.0], [0.18, 0.0071], [0.36, 0.0238], [0.54, 0.0452], [0.72, 0.0683], [0.9, 0.0911], [1.08, 0.1124]], "one_layer_as_it_lies_in_the_joint": {"method": "HSE06 plus r²SCAN's spin–orbit shift", "band_gap_eV": 4.34}, "bilayer": {"method": "HSE06 plus r²SCAN's spin–orbit shift", "band_gap_eV": 4.25}}, "structure_before_relaxing": {"lattice_angstrom": [[4.9576, 0.0, 0.0], [-0.0021, 5.6277, 0.0], [0.0, 0.0, 29.16]], "symbols": ["Li", "Li", "Li", "Sb", "Li", "Sb", "O", "O", "Sb", "O", "O", "Sb", "O", "O", "O", "O", "Li", "O", "Li", "O", "Li", "Li", "O", "Sb", "O", "Sb", "Sb", "O", "O", "Sb", "O", "O"], "positions_angstrom": [[1.314, 2.545, 10.7], [3.788, 3.494, 9.391], [3.789, 0.681, 10.682], [3.66, 3.238, 12.748], [1.313, 5.359, 9.372], [1.177, 0.005, 12.733], [3.256, 2.557, 11.0], [0.782, 0.671, 10.976], [1.176, 2.819, 7.339], [0.653, 3.695, 12.389], [0.781, 3.485, 9.096], [3.661, 0.424, 7.324], [3.255, 5.37, 9.072], [3.133, 2.359, 7.663], [3.132, 5.173, 12.409], [0.654, 0.882, 7.683], [3.643, 0.269, 19.788], [4.302, 4.746, 21.477], [3.642, 3.083, 18.46], [4.173, 4.957, 18.184], [1.168, 2.133, 19.769], [1.166, 4.947, 18.478], [1.701, 0.257, 20.088], [3.779, 2.809, 21.821], [4.174, 2.143, 20.064], [1.295, 5.204, 21.836], [3.778, 5.623, 16.427], [1.7, 3.071, 18.16], [4.303, 1.932, 16.771], [1.296, 2.39, 16.412], [1.822, 3.269, 21.497], [1.823, 0.455, 16.751]], "layer": [0, 0, 0, 0, 0, 0, 0, 0, 0, 0, 0, 0, 0, 0, 0, 0, 1, 1, 1, 1, 1, 1, 1, 1, 1, 1, 1, 1, 1, 1, 1, 1]}, "structure": {"lattice_angstrom": [[4.856, 0.0019, 0.0], [0.0, 5.5263, 0.0], [0.0, 0.0, 29.16]], "symbols": ["Li", "Li", "Li", "Sb", "Li", "Sb", "O", "O", "Sb", "O", "O", "Sb", "O", "O", "O", "O", "Li", "O", "Li", "O", "Li", "Li", "O", "Sb", "O", "Sb", "Sb", "O", "O", "Sb", "O", "O"], "positions_angstrom": [[1.316, 2.436, 10.813], [3.743, 3.339, 9.511], [3.743, 0.575, 10.812], [3.636, 3.072, 12.844], [1.315, 5.199, 9.509], [1.207, -0.064, 12.84], [3.249, 2.423, 11.11], [0.82, 0.587, 11.108], [1.205, 2.698, 7.482], [0.698, 3.552, 12.493], [0.821, 3.35, 9.214], [3.633, 0.313, 7.482], [3.249, 5.188, 9.213], [3.126, 2.225, 7.833], [3.125, 4.983, 12.49], [0.698, 0.786, 7.833], [3.541, 0.329, 19.651], [4.158, 4.742, 21.327], [3.54, 3.092, 18.347], [4.036, 4.941, 18.052], [1.113, 2.189, 19.649], [1.113, 4.953, 18.348], [1.607, 0.341, 19.947], [3.651, 2.83, 21.678], [4.035, 2.178, 19.946], [1.223, 5.215, 21.678], [3.649, 5.592, 16.32], [1.607, 3.105, 18.05], [4.158, 1.976, 16.667], [1.22, 2.457, 16.316], [1.73, 3.303, 21.327], [1.731, 0.545, 16.67]], "layer": [0, 0, 0, 0, 0, 0, 0, 0, 0, 0, 0, 0, 0, 0, 0, 0, 1, 1, 1, 1, 1, 1, 1, 1, 1, 1, 1, 1, 1, 1, 1, 1]}, "run_times": ["r²SCAN+rVV10 relaxation of the lattice in the DFT code, 2 runs (32 atoms): 1,045 to 1,697 s each on 16 vCPUs (AMD EPYC, Intel Xeon).", "r²SCAN+rVV10 relaxation, 3 runs (16 to 32 atoms): 110 to 152 s each on 16 vCPUs (AMD EPYC).", "r²SCAN+rVV10 single points, 21 runs (32 atoms): 73 to 912 s each on 16 vCPUs (AMD EPYC, Intel Xeon).", "r²SCAN+rVV10 band edges, 4 runs (16 to 32 atoms): 21 to 65 s each on 16 vCPUs (AMD EPYC, Intel Xeon).", "r²SCAN spin–orbit band edges, 2 runs (16 to 32 atoms): 115 to 761 s each on 60 vCPUs (AMD EPYC).", "HSE06 band edges, 2 runs (16 to 32 atoms): 330 to 1,028 s each on 16 vCPUs (AMD EPYC)."]}